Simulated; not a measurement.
{"formula": "Na2HfSnS4", "space_group": "P2/m", "property": "relaxed structure and formation energy", "method": {"name": "r²SCAN", "program": "dft", "known_error": "On compounds other than oxides and halides in our tests, it missed measured formation enthalpies by 0.06 eV per atom and volumes by 1.6% on average. Its competing phases and elements may have used any of our builds. Put on one zero, their energies agreed within 0.13 meV per atom in nine of ten, but about one magnetic run in fifty ended in another state."}, "notes": ["A learned potential took the relaxation's first steps, and DFT finished it. No distortion of lower symmetry was looked for, except any that an order of spins or orbitals brings, so the crystal may be unstable against one.", "The values with spin–orbit coupling rest on a further run, with no atom moved. All the others leave it out.", "The hull is built from a list of measured and predicted phases of these elements, in the same method. Most of those were relaxed by a learned potential and then loosely by DFT, which in a few left the potential's cell as it was.", "In our tests the cohesive energies of 22 transition metals missed by 0.4 eV per atom on average, and a compound carries its elements' errors in proportion.", "A label such as Na1 counts that element's sites, in the structure's order.", "The formation energy is relative to bcc Na, hcp Hf, grey Sn and orthorhombic S₈.", "Our list of phases has no other structure of this formula, so none was compared."], "caution": "Some of these results are doubtful; see the notes after them.", "values": {"formation_energy_eV_per_atom": -1.347, "energy_above_hull_meV_per_atom": 65, "cohesive_energy_eV_per_atom": 4.3, "band_gap_eV": 0.07, "gap_is_direct": false, "least_direct_gap_eV": 0.28, "density_g_per_cm3": 4.46, "volume_Å3_per_atom": 21.93, "magnetic_order": "none", "formation_energy_with_spin_orbit_eV_per_atom": -1.342, "band_gap_with_spin_orbit_eV": 0.07, "least_direct_gap_with_spin_orbit_eV": 0.27, "dimensions_of_bonding": 3, "is_polar": false, "nearest_neighbours_Å": {"Hf–S": 2.53, "Na–S": 2.81, "Sn–S": 2.81}, "neighbours": {"Na1": "6 S (4 at 2.81 and 2 at 2.82 Å) [NaS₆ octahedron, angles 81 to 99°]", "Na2": "6 S (4 at 2.99 and 2 at 3.08 Å) [NaS₆ octahedron, angles 80 to 100°]", "Hf": "6 S (2 at 2.53 and 4 at 2.61 Å) [HfS₆ octahedron, angles 85 to 95°]", "Sn": "6 S (4 at 2.81 and 2 at 2.82 Å) [SnS₆ octahedron, angles 80 to 100°]", "S1": "2 Hf at 2.61 Å, 3 Na (1 at 2.82 and 2 at 2.99 Å) and 1 Sn at 2.82 Å", "S2": "1 Hf at 2.53 Å, 3 Na (2 at 2.81 and 1 at 3.08 Å) and 2 Sn at 2.81 Å"}, "shortest_distances_of_other_pairs_Å": {"Na–Na": 3.85, "Hf–Hf": 3.85, "Sn–Sn": 3.85, "Na–Hf": 3.94, "Na–Sn": 3.94, "Hf–Sn": 3.99}, "lowest_mixture_of_other_formulas": [{"formula": "Na2HfS3", "space_group": "C2/m", "share_of_atoms": 0.75, "formation_energy_eV_per_atom": -1.72, "structure_is_by_analogy": true}, {"formula": "SnS", "space_group": "Pnma", "share_of_atoms": 0.25, "formation_energy_eV_per_atom": -0.488, "structure_is_from": "the Materials Project"}], "energy_above_that_mixture_meV_per_atom": 65}, "structure": {"cell": {"a": 6.864, "b": 3.852, "c": 6.992, "beta": 108.36}, "sites": [["Na", "1a", 0, 0, 0], ["Na", "1f", 0, 0.5, 0.5], ["Hf", "1e", 0.5, 0.5, 0], ["Sn", "1g", 0.5, 0, 0.5], ["S", "2m", 0.2825, 0, 0.7817], ["S", "2n", 0.2747, 0.5, 0.2259]], "relaxed_in": "r²SCAN", "before_relaxation": {"source": "a calculated one from the Alexandria database", "space_group": "P2/m", "cell": {"a": 6.935, "b": 3.863, "c": 7.019, "beta": 108.3}, "sites": [["Na", "1a", 0, 0, 0], ["Na", "1f", 0, 0.5, 0.5], ["Hf", "1e", 0.5, 0.5, 0], ["Sn", "1g", 0.5, 0, 0.5], ["S", "2m", 0.2841, 0, 0.7825], ["S", "2n", 0.2759, 0.5, 0.2255]]}}, "notes_on_the_results": {"notes": ["With a gap as narrow as this crystal's, r²SCAN can put the wrong valley lowest, as it does in Ge.", "Through its 6 S, Na1 shares edges with 6 Na, 4 Hf and 2 Sn, and corners with 6 Sn. Through its 6 S, Na2 shares edges with 6 Na, 2 Hf and 4 Sn, and corners with 6 Hf. Through its 6 S, Hf shares edges with 6 Na, 2 Hf and 4 Sn, and corners with 6 Na. Through its 6 S, Sn shares edges with 6 Na, 4 Hf and 2 Sn, and corners with 6 Na.", "No lower state came from starting with parallel spins.", "The band gap is indirect, from the zone-boundary point k = (0, 0, 0.5) to Γ. The least direct gap lies at the zone-boundary point k = (0, 0, 0.5). Here k is in the reciprocal axes of the conventional cell.", "Spin–orbit coupling changes the gap by at most a third, and on average narrows the direct gaps by under a third of the least one, so the bands are taken not to be inverted by it.", "In r²SCAN, a gap as narrow as this crystal's is often half the real one, or less."]}, "run_times": {"relaxation_and_ground_state": ["The learned potential PET-MAD, first guess at the structure, which DFT may not use (8 atoms): 14 s on 4 vCPUs (AMD EPYC).", "r²SCAN single point, 4 runs (8 atoms): from 8 s (72 k-points) to 19 s (256 k-points) on 4 vCPUs (Intel Xeon), summing to 51 s.", "r²SCAN single point, 3 runs (8 atoms): from 8 s to 15 s (both of those: 225 k-points, spin-polarised, light settings) on 16 vCPUs (Intel Xeon), summing to 34 s.", "r²SCAN relaxation, 2 runs (8 atoms): 4 s (240 k-points, 3 steps) and 10 s (120 k-points, 5 steps) on 16 vCPUs.", "r²SCAN single point with band energies (8 atoms, 120 k-points, bands at 217 k-points): 10 s on 16 vCPUs (Intel Xeon).", "r²SCAN single point with band energies (8 atoms, 120 k-points, bands at 28 k-points): 13 s on 4 vCPUs (Intel Xeon).", "r²SCAN+SOC single point with band energies, 2 runs (8 atoms, 72 k-points): 12 s (with a search for the band edges over many further k-points) and 13 s (bands at 13 k-points) on 16 vCPUs (Intel Xeon).", "Together these used 27 vCPU-minutes."]}}